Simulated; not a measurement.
{"formula": "Rh3B", "space_group": "Cmcm", "property": "magnetic moments under pressure", "method": {"name": "r²SCAN, from cells of slightly less and more volume with the shape and atoms relaxed, at 0 K", "program": "dft", "known_error": "In our tests of r²SCAN on three strongly magnetic metals, the net moment's fall with pressure was within 12% of the measured one in two of them, but three times too small in YFe₂, and in 29 crystals whose d ln m/d ln V was 1 or more, another meta-GGA found no magnetic order in half, and typically differed by a factor of two in the rest."}, "caution": "The crystal's structure or ground state is in some doubt; see the notes after the results.", "structure": {"cell": {"a": 2.787, "b": 8.974, "c": 7.667}, "sites": [["Rh", "4c", 0, 0.0896, 0.25], ["Rh", "8f", 0, 0.3662, 0.072], ["B", "4c", 0, 0.7711, 0.25]], "relaxed_in": "r²SCAN", "starting_structure": "a calculated one, made by putting other elements into a structure from the Materials Project or the Crystallography Open Database and relaxing it with the learned potential PET-OMat"}, "values": {"log_moment_slope_with_log_volume": 6.16, "hydrostatic_bulk_modulus_GPa": 247}, "ground_state": {"method": "r²SCAN", "program": "dft", "energy_above_hull_meV_per_atom": 21, "magnetic_order": "ferromagnetic"}, "notes_on_the_results": {"notes": ["With 2% less and more volume (steps of 0.02 in ln V), and the shape and atoms relaxed, in the same magnetic order, the pressure changes by +5.23 and −4.67 GPa, which is a bulk modulus of 247 GPa. Each 1% of volume changes a by 0.30%, b by 0.31% and c by 0.39%.", "The integral of the spin density's size, which is 0.35 μB per atom, changes by −11.79% when squeezed and by +12.85% when stretched, so d ln m/d ln V is 6.16. The net moment changes by −0.140 and +0.152 μB per formula unit.", "The remaining notes are on the crystal's structure and ground state.", "DFT often gives a metal weak moments that the real one lacks, so this one's may not be real.", "The ground state leaves out spin–orbit coupling, which is strong on Rh, and can change or remove the moments, and with them the order and any gap."]}, "run_times": {"this_property": ["r²SCAN relaxation in a fixed cell, 8 runs (8 atoms, 960 k-points, spin-polarised): from 21 s to 29 s (both of those: 3 steps) on 16 vCPUs (AMD EPYC), summing to 3.2 min."]}}